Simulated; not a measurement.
{"subject": "Diffusion of Ti along the Σ3 (112)[1-10] symmetric tilt boundary of Ir (fcc)", "series": ["Solutes and the host's own atoms diffusing along the Σ3 (112)[1-10] symmetric tilt boundary of Ir (fcc), in which the moving element changes", "Diffusion of Ti along grain boundaries of Ir (fcc), in which the boundary changes", "Diffusion of Ti along the Σ3 (112)[1-10] symmetric tilt boundary of metals, in which the host changes"], "method": "Plane-wave PAW r²SCAN, at a cutoff of 570 eV, with no spin–orbit coupling, zero-point energy, tunnelling or entropy. The periodic cell has 128 sites and one defect, 8.6 Å from its images. Its size is fixed, as are the atoms at its second boundary, 12.8 Å away. The perfect crystal's cell has 108 sites, and meshes that are about as dense. A learned potential proposed the defect's forms and the hops between them, some of several atoms at once, within about 4.5 Å of the boundary. An optimiser of ours then relaxed on r²SCAN's forces the forms that might be lowest, and the forms and saddles of the lowest routes, aiming at 0.03 eV/Å, on 5 k-points and with a Gaussian smearing of 0.25 eV. Those runs had no spin. It passed by those of the host's hops that the potential, corrected by the case's DFT results, put about 0.3 eV or more under their route's top. Hops in which atoms pass from site to site in a ring round the cell were left out. Each relaxed hop was traced from end to end, in steps that move no atom by more than about 1 Å, so a short one may have no points but its ends and its top. No frequencies were calculated. Each energy is a single point on 31 k-points, with a search for lower electronic states, extrapolated from a smearing of 0.15 eV. There the program solves a few k-points and interpolates to the rest, and the search's trials take a coarser mesh. The other methods are such single points on r²SCAN's deciding structures, on 31 k-points, scaled to their own volume of Ir: PBEsol (330 eV, lengths × 0.9959) and RPBE (330 eV, lengths × 1.011). Lengths, charges and moments are r²SCAN's. A route is a chain of hops that carries Ti on without end, at least partly along the named direction, and its migration barrier is its highest point over that defect's lowest form. A guest and its vacancy or extra atom travel together, within about half the cell's width, so routes on which they part are left out. Each activation energy counts from the lowest state in its own cell, so where the boundary binds the mover it can have a higher one than the crystal and still carry more. An activation energy adds the cost of forming that defect from the lowest state of Ti in the same cell, with the host's atoms taken from or given to the perfect crystal.", "known_errors": "In random cases without a gap, a second search, twice as hard and on another potential, changed the easiest direction's value by 0.03 eV on average (2% of the mean value), and by over 0.1 eV in 4 of 32, and the other direction's by 0.02 eV on average (1% of the mean value), and by over 0.1 eV in 3 of 32. In tests, mostly of metals' grain boundaries, a new search in a cell of about twice the area changed the easiest direction's value by 0.15 eV on average (8% of the mean value), and by over 0.1 eV in 7 of 12, and the other direction's by 0.13 eV on average (6% of the mean value), and by over 0.1 eV in 3 of 11. One ordered boundary or interface at 0 K isn't a real one, which is more disordered and has many routes.", "lab_check": "This sort missed its lab check, of activation energies in metals. Differences between guests in one metal were off by 0.41 eV, or 148% of their measured size. Differences between metals' self-diffusion were off by 0.50 eV, or 54% of their measured size. Most guests' measurements are of the triple product, which includes segregation, and were compared with the route's top over the guest in the perfect crystal. The median of three of our higher-energy boundaries stood for a polycrystal. Each was taken in its easiest direction, though a real polycrystal needs the harder ones too.", "clean_boundary": {"method": "r²SCAN", "crystal": "fcc", "sigma": 3, "disorientation_deg": 60.0, "energy_J_m2": 0.97, "excess_volume_A": 0.23, "work_of_separation_J_m2": 4.98, "roomiest_hole_radius_A": 2.07, "roomiest_hole_radius_in_the_bulk_A": 1.92, "repeat_in_coincidence_cells": 1, "found_by": "A search of 2,336 trials on interatomic potentials, ranked by the learned PET-MAD, varied the grains' slide, the boundary's number of atoms and its repeat, at the crystal's composition. r²SCAN relaxed the lowest candidates, and this is the lowest of those that ended soundly, or the simplest that ties with it."}, "doubts": ["Some of these results are doubtful; see the notes after them."], "in_the_perfect_crystal": [{"defect": "Ti on a site", "searched": {"PET-MAD": {"starts": 5, "forms": 1}, "r²SCAN": {"forms": 1}}, "forms": [{"form": "A", "Ti": {"neighbours_A": {"Ir": [2.7, 2.7, 2.7, 2.7, 2.7, 2.71, 2.71, 2.71, 2.71, 2.71, 2.71, 2.71]}, "next_atom_beyond_those_A": 3.83, "Voronoi_volume_A3": 14.0, "from_the_nearest_Ir_site_A": 0.0, "Bader_charge_e": 1.62}, "over_the_lowest_form_eV": {"r²SCAN": 0.0}}], "lowest_form_over_the_lowest_state_of_Ti_here_eV": {"r²SCAN": 0.0, "PBEsol": 0.0, "RPBE": 0.0}}, {"defect": "Ti in place of Ir, with one Ir vacancy", "searched": {"PET-MAD": {"starts": 20, "forms": 6, "paths": 14}, "r²SCAN": {"forms": 5, "paths": 3, "further_tops_looked_at": 3}}, "forms": [{"form": "A", "Ti": {"neighbours_A": {"Ir": [2.68, 2.68, 2.68, 2.68, 2.71, 2.71, 2.71, 2.72, 2.73, 2.73, 2.73, 2.78]}, "next_atom_beyond_those_A": 3.8, "Voronoi_volume_A3": 14.1, "from_the_nearest_Ir_site_A": 0.05, "Bader_charge_e": 1.63}, "emptiest_Ir_site_before_it_was_emptied": {"neighbours_A": {"Ir": [2.72, 2.72, 2.72, 2.72, 2.72, 2.72, 2.72, 2.72, 2.72, 2.72, 2.72, 2.72]}, "next_atom_beyond_those_A": 3.84, "Voronoi_volume_A3": 14.2}, "nearest_atom_to_that_site_now_A": 2.68, "Ti_to_that_A": 5.38, "over_the_lowest_form_eV": {"r²SCAN": 0.0}}, {"form": "B", "Ti": {"neighbours_A": {"Ir": [2.7, 2.7, 2.7, 2.7, 2.71, 2.71, 2.71, 2.71, 2.71, 2.71, 2.71, 2.71]}, "next_atom_beyond_those_A": 3.83, "Voronoi_volume_A3": 14.0, "from_the_nearest_Ir_site_A": 0.0, "Bader_charge_e": 1.62}, "emptiest_Ir_site_before_it_was_emptied": {"neighbours_A": {"Ir": [2.72, 2.72, 2.72, 2.72, 2.72, 2.72, 2.72, 2.72, 2.72, 2.72, 2.72, 2.72]}, "next_atom_beyond_those_A": 3.84, "Voronoi_volume_A3": 14.2}, "nearest_atom_to_that_site_now_A": 2.66, "Ti_to_that_A": 7.19, "over_the_lowest_form_eV": {"r²SCAN": 0.06}}, {"form": "C", "Ti": {"neighbours_A": {"Ir": [2.7, 2.7, 2.7, 2.7, 2.7, 2.7, 2.7, 2.71, 2.71, 2.71, 2.73, 2.73]}, "next_atom_beyond_those_A": 3.83, "Voronoi_volume_A3": 14.0, "from_the_nearest_Ir_site_A": 0.0, "Bader_charge_e": 1.62}, "emptiest_Ir_site_before_it_was_emptied": {"neighbours_A": {"Ir": [2.72, 2.72, 2.72, 2.72, 2.72, 2.72, 2.72, 2.72, 2.72, 2.72, 2.72, 2.72]}, "next_atom_beyond_those_A": 3.84, "Voronoi_volume_A3": 14.2}, "nearest_atom_to_that_site_now_A": 2.67, "Ti_to_that_A": 4.71, "over_the_lowest_form_eV": {"r²SCAN": 0.2}}, {"form": "D", "Ti": {"neighbours_A": {"Ir": [2.66, 2.66, 2.66, 2.66, 2.69, 2.69, 2.75, 2.75, 2.75, 2.75, 2.79]}, "next_atom_beyond_those_A": 3.73, "Voronoi_volume_A3": 15.3, "from_the_nearest_Ir_site_A": 0.1, "Bader_charge_e": 1.62}, "emptiest_Ir_site_before_it_was_emptied": {"neighbours_A": {"Ir": [2.72, 2.72, 2.72, 2.72, 2.72, 2.72, 2.72, 2.72, 2.72, 2.72, 2.72, 2.72]}, "next_atom_beyond_those_A": 3.84, "Voronoi_volume_A3": 14.2}, "nearest_atom_to_that_site_now_A": 2.62, "Ti_to_that_A": 2.62, "over_the_lowest_form_eV": {"r²SCAN": 0.29}}], "lowest_form_over_the_lowest_state_of_Ti_here_eV": {"r²SCAN": 1.58, "PBEsol": 1.83, "RPBE": 1.5}, "main_hops": [{"hop": 1, "between_forms": ["D", "D"], "atoms_that_move_A": [["Ti", 2.52]], "Ti_at_the_top": {"neighbours_A": {"Ir": [2.44, 2.45, 2.45, 2.45]}, "next_atom_beyond_those_A": 2.96, "Voronoi_volume_A3": 17.6, "Bader_charge_e": 1.63}, "top_over_its_two_ends_eV": {"r²SCAN": [1.57, 1.57]}, "top_over_the_lowest_form_eV": {"r²SCAN": 1.87}}, {"hop": 2, "between_forms": ["A", "C"], "atoms_that_move_A": [["Ir", 2.66]], "Ir_at_the_top": {"neighbours_A": {"Ir": [2.47, 2.49, 2.49, 2.52, 2.88, 2.88, 2.92, 2.93]}, "next_atom_beyond_those_A": 3.58, "Voronoi_volume_A3": 17.7, "Bader_charge_e": 0.09}, "top_over_its_two_ends_eV": {"r²SCAN": [2.79, 2.6]}, "top_over_the_lowest_form_eV": {"r²SCAN": 2.79}}, {"hop": 3, "between_forms": ["C", "D"], "atoms_that_move_A": [["Ir", 2.66]], "Ir_at_the_top": {"neighbours_A": {"Ir": [2.48, 2.49, 2.49, 2.51, 2.85, 2.9, 2.93, 2.97]}, "next_atom_beyond_those_A": 3.52, "Voronoi_volume_A3": 17.7, "Bader_charge_e": 0.06}, "top_over_its_two_ends_eV": {"r²SCAN": [2.66, 2.56]}, "top_over_the_lowest_form_eV": {"r²SCAN": 2.86}}], "lowest_route_in_any_direction": {"hops_in_a_repeat": 7, "repeat_A": 2.72, "highest_hop": 3, "migration_barrier_eV": {"r²SCAN": 2.86, "PBEsol": 2.97, "RPBE": 2.66}}}, {"defect": "Ti as an interstitial, or on a site beside an interstitial Ir atom", "not_calculated": "The learned potential put this defect's forms, and any routes that it found, over 1 eV above another's."}], "at_the_boundary": [{"defect": "Ti on a site", "searched": {"PET-MAD": {"starts": 22, "forms": 6}, "r²SCAN": {"forms": 3}}, "forms": [{"form": "A", "Ti": {"height_A": 4.34, "neighbours_A": {"Ir": [2.66, 2.66, 2.67, 2.7, 2.71, 2.71, 2.71, 2.73, 2.73, 2.75, 2.76, 2.78]}, "next_atom_beyond_those_A": 3.68, "Voronoi_volume_A3": 14.1, "from_the_nearest_Ir_site_A": 0.05, "Bader_charge_e": 1.62}, "over_the_lowest_form_eV": {"r²SCAN": 0.0}}], "lowest_form_over_the_lowest_state_of_Ti_here_eV": {"r²SCAN": 0.0, "PBEsol": 0.0, "RPBE": 0.0}}, {"defect": "Ti in place of Ir, with one Ir vacancy", "searched": {"PET-MAD": {"starts": 148, "forms": 143, "paths": 546}, "r²SCAN": {"forms": 24, "paths": 16, "further_tops_looked_at": 8}}, "forms": [{"form": "A", "Ti": {"height_A": 3.68, "neighbours_A": {"Ir": [2.66, 2.67, 2.68, 2.68, 2.7, 2.7, 2.71, 2.74, 2.74, 2.75, 2.75, 2.77]}, "next_atom_beyond_those_A": 3.77, "Voronoi_volume_A3": 14.1, "from_the_nearest_Ir_site_A": 0.02, "Bader_charge_e": 1.63}, "emptiest_Ir_site_before_it_was_emptied": {"height_A": 3.7, "neighbours_A": {"Ir": [2.69, 2.69, 2.69, 2.69, 2.7, 2.7, 2.7, 2.72, 2.72, 2.75, 2.75, 2.8]}, "next_atom_beyond_those_A": 3.77, "Voronoi_volume_A3": 14.2}, "nearest_atom_to_that_site_now_A": 2.64, "Ti_to_that_A": 5.43, "over_the_lowest_form_eV": {"r²SCAN": 0.0}}, {"form": "B", "Ti": {"height_A": 4.35, "neighbours_A": {"Ir": [2.66, 2.66, 2.67, 2.7, 2.7, 2.74, 2.74, 2.75, 2.75, 2.76, 2.76, 2.78]}, "next_atom_beyond_those_A": 3.68, "Voronoi_volume_A3": 14.3, "from_the_nearest_Ir_site_A": 0.05, "Bader_charge_e": 1.63}, "emptiest_Ir_site_before_it_was_emptied": {"height_A": 4.39, "neighbours_A": {"Ir": [2.69, 2.69, 2.7, 2.72, 2.72, 2.72, 2.72, 2.72, 2.72, 2.74, 2.74, 2.78]}, "next_atom_beyond_those_A": 3.75, "Voronoi_volume_A3": 14.3}, "nearest_atom_to_that_site_now_A": 2.65, "Ti_to_that_A": 5.44, "over_the_lowest_form_eV": {"r²SCAN": 0.02}}, {"form": "C", "Ti": {"height_A": 4.35, "neighbours_A": {"Ir": [2.66, 2.66, 2.69, 2.69, 2.69, 2.7, 2.72, 2.74, 2.74, 2.75, 2.75, 2.77]}, "next_atom_beyond_those_A": 3.7, "Voronoi_volume_A3": 14.1, "from_the_nearest_Ir_site_A": 0.04, "Bader_charge_e": 1.62}, "emptiest_Ir_site_before_it_was_emptied": {"height_A": 3.7, "neighbours_A": {"Ir": [2.69, 2.69, 2.69, 2.69, 2.7, 2.7, 2.7, 2.72, 2.72, 2.75, 2.75, 2.8]}, "next_atom_beyond_those_A": 3.77, "Voronoi_volume_A3": 14.2}, "nearest_atom_to_that_site_now_A": 2.62, "Ti_to_that_A": 4.69, "over_the_lowest_form_eV": {"r²SCAN": 0.09}}, {"form": "D", "Ti": {"height_A": 1.89, "neighbours_A": {"Ir": [2.65, 2.69, 2.7, 2.71, 2.72, 2.73, 2.74, 2.75, 2.82, 2.83, 2.9]}, "next_atom_beyond_those_A": 3.64, "Voronoi_volume_A3": 15.6, "from_the_nearest_Ir_site_A": 0.14, "Bader_charge_e": 1.62}, "emptiest_Ir_site_before_it_was_emptied": {"height_A": 2.01, "neighbours_A": {"Ir": [2.69, 2.69, 2.69, 2.72, 2.72, 2.72, 2.72, 2.74, 2.74, 2.77, 2.8]}, "next_atom_beyond_those_A": 3.81, "Voronoi_volume_A3": 15.3}, "nearest_atom_to_that_site_now_A": 2.66, "Ti_to_that_A": 5.76, "over_the_lowest_form_eV": {"r²SCAN": 0.71}}, {"form": "E", "Ti": {"height_A": 1.82, "neighbours_A": {"Ir": [2.63, 2.64, 2.67, 2.72, 2.73, 2.81, 2.81, 2.84, 2.88, 2.92]}, "next_atom_beyond_those_A": 3.51, "Voronoi_volume_A3": 16.8, "from_the_nearest_Ir_site_A": 0.22, "Bader_charge_e": 1.62}, "emptiest_Ir_site_before_it_was_emptied": {"height_A": 1.37, "neighbours_A": {"Ir": [2.62, 2.62, 2.67, 2.69, 2.69, 2.69, 2.69, 2.69, 2.69, 2.72, 2.72]}, "next_atom_beyond_those_A": 3.75, "Voronoi_volume_A3": 14.3}, "nearest_atom_to_that_site_now_A": 2.5, "Ti_to_that_A": 2.61, "over_the_lowest_form_eV": {"r²SCAN": 0.73}}, {"form": "F", "Ti": {"height_A": 1.92, "neighbours_A": {"Ir": [2.65, 2.66, 2.71, 2.72, 2.76, 2.77, 2.77, 2.77, 2.82, 2.89]}, "next_atom_beyond_those_A": 3.59, "Voronoi_volume_A3": 17.2, "from_the_nearest_Ir_site_A": 0.15, "Bader_charge_e": 1.63}, "emptiest_Ir_site_before_it_was_emptied": {"height_A": 2.01, "neighbours_A": {"Ir": [2.69, 2.69, 2.69, 2.72, 2.72, 2.72, 2.72, 2.74, 2.74, 2.77, 2.8]}, "next_atom_beyond_those_A": 3.81, "Voronoi_volume_A3": 15.3}, "nearest_atom_to_that_site_now_A": 2.63, "Ti_to_that_A": 2.65, "over_the_lowest_form_eV": {"r²SCAN": 0.77}}, {"form": "G", "Ti": {"height_A": 1.34, "neighbours_A": {"Ir": [2.58, 2.58, 2.65, 2.67, 2.68, 2.69, 2.7, 2.7, 2.75, 2.77]}, "next_atom_beyond_those_A": 3.72, "Voronoi_volume_A3": 15.5, "from_the_nearest_Ir_site_A": 0.05, "Bader_charge_e": 1.6}, "emptiest_Ir_site_before_it_was_emptied": {"height_A": 2.01, "neighbours_A": {"Ir": [2.69, 2.69, 2.69, 2.72, 2.72, 2.72, 2.72, 2.74, 2.74, 2.77, 2.8]}, "next_atom_beyond_those_A": 3.81, "Voronoi_volume_A3": 15.3}, "nearest_atom_to_that_site_now_A": 2.67, "Ti_to_that_A": 2.69, "over_the_lowest_form_eV": {"r²SCAN": 0.86}}, {"form": "H", "Ti": {"height_A": 1.92, "neighbours_A": {"Ir": [2.65, 2.68, 2.68, 2.72, 2.72, 2.76, 2.76, 2.76, 2.8, 2.8, 2.87]}, "next_atom_beyond_those_A": 3.67, "Voronoi_volume_A3": 15.6, "from_the_nearest_Ir_site_A": 0.11, "Bader_charge_e": 1.61}, "emptiest_Ir_site_before_it_was_emptied": {"height_A": 0.54, "neighbours_A": {"Ir": [2.62, 2.62, 2.67, 2.67, 2.69, 2.69, 2.69, 2.72, 2.72, 2.77]}, "next_atom_beyond_those_A": 3.5, "Voronoi_volume_A3": 15.2}, "nearest_atom_to_that_site_now_A": 2.56, "Ti_to_that_A": 4.68, "over_the_lowest_form_eV": {"r²SCAN": 0.92}}, {"form": "I", "Ti": {"height_A": 1.37, "neighbours_A": {"Ir": [2.53, 2.56, 2.64, 2.64, 2.75, 2.76, 2.77, 2.99]}, "next_atom_beyond_those_A": 3.63, "Voronoi_volume_A3": 18.8, "from_the_nearest_Ir_site_A": 1.52, "Bader_charge_e": 1.62}, "emptiest_Ir_site_before_it_was_emptied": {"height_A": 2.01, "neighbours_A": {"Ir": [2.69, 2.69, 2.69, 2.72, 2.72, 2.72, 2.72, 2.74, 2.74, 2.77, 2.8]}, "next_atom_beyond_those_A": 3.81, "Voronoi_volume_A3": 15.3}, "nearest_atom_to_that_site_now_A": 1.53, "Ti_to_that_A": 1.53, "over_the_lowest_form_eV": {"r²SCAN": 1.2}}, {"form": "J", "Ti": {"height_A": 1.86, "neighbours_A": {"Ir": [2.64, 2.7, 2.7, 2.71, 2.72, 2.73, 2.74, 2.74, 2.84, 2.85, 2.91]}, "next_atom_beyond_those_A": 3.64, "Voronoi_volume_A3": 15.7, "from_the_nearest_Ir_site_A": 0.17, "Bader_charge_e": 1.63}, "emptiest_Ir_site_before_it_was_emptied": {"height_A": 2.01, "neighbours_A": {"Ir": [2.69, 2.69, 2.69, 2.72, 2.72, 2.72, 2.72, 2.74, 2.74, 2.77, 2.8]}, "next_atom_beyond_those_A": 3.81, "Voronoi_volume_A3": 15.3}, "nearest_atom_to_that_site_now_A": 1.58, "Ti_to_that_A": 5.14, "host_atoms_well_off_their_sites": 1, "over_the_lowest_form_eV": {"r²SCAN": 1.52}}], "lowest_form_over_the_lowest_state_of_Ti_here_eV": {"r²SCAN": 1.46, "PBEsol": 1.71, "RPBE": 1.38}, "main_hops": [{"hop": 1, "between_forms": ["F", "I"], "atoms_that_move_A": [["Ti", 1.42]], "Ti_at_the_top": {"height_A": 1.46, "neighbours_A": {"Ir": [2.52, 2.56, 2.57, 2.67, 2.83, 2.87, 2.92, 2.98]}, "next_atom_beyond_those_A": 3.31, "Voronoi_volume_A3": 18.8, "Bader_charge_e": 1.63}, "top_over_its_two_ends_eV": {"r²SCAN": [0.46, 0.03]}, "top_over_the_lowest_form_eV": {"r²SCAN": 1.23}}, {"hop": 2, "between_forms": ["D", "J"], "atoms_that_move_A": [["Ir", 1.59]], "Ir_at_the_top": {"height_A": 1.68, "neighbours_A": {"Ir": [2.52, 2.55, 2.6, 2.69, 2.69]}, "next_atom_beyond_those_A": 3.0, "Voronoi_volume_A3": 18.5, "Bader_charge_e": 0.06}, "top_over_its_two_ends_eV": {"r²SCAN": [1.28, 0.47]}, "top_over_the_lowest_form_eV": {"r²SCAN": 1.99}}, {"hop": 3, "between_forms": ["one that isn't listed", "one that isn't listed"], "atoms_that_move_A": [["Ir", 2.57]], "Ir_at_the_top": {"height_A": 0.56, "neighbours_A": {"Ir": [2.47, 2.54, 2.64, 2.71, 2.78, 2.87], "Ti": [2.66]}, "next_atom_beyond_those_A": 3.14, "Voronoi_volume_A3": 17.6, "Bader_charge_e": -0.1}, "top_over_the_lowest_form_eV": {"r²SCAN": 2.01}}, {"hop": 4, "between_forms": ["G", "E"], "atoms_that_move_A": [["Ti", 2.61]], "Ti_at_the_top": {"height_A": 1.69, "neighbours_A": {"Ir": [2.37, 2.45, 2.5, 2.58, 2.79, 2.88, 2.9]}, "next_atom_beyond_those_A": 3.43, "Voronoi_volume_A3": 18.0, "Bader_charge_e": 1.6}, "top_over_its_two_ends_eV": {"r²SCAN": [1.2, 1.34]}, "top_over_the_lowest_form_eV": {"r²SCAN": 2.06}}, {"hop": 5, "between_forms": ["H", "E"], "atoms_that_move_A": [["Ir", 2.56]], "Ir_at_the_top": {"height_A": 0.63, "neighbours_A": {"Ir": [2.47, 2.52, 2.6, 2.66, 2.71, 2.81, 3.08]}, "next_atom_beyond_those_A": 3.19, "Voronoi_volume_A3": 17.8, "Bader_charge_e": 0.02}, "top_over_its_two_ends_eV": {"r²SCAN": [1.19, 1.38]}, "top_over_the_lowest_form_eV": {"r²SCAN": 2.11}}], "lowest_route_along_[1-10]": {"hops_in_a_repeat": 12, "repeat_A": {"[1-10]": 2.72, "[11-1]": 0.0}, "highest_hop": 2, "migration_barrier_eV": {"r²SCAN": 1.99, "PBEsol": 1.97, "RPBE": 1.76}}, "lowest_route_along_[11-1]": {"hops_in_a_repeat": 40, "repeat_A": {"[1-10]": 0.0, "[11-1]": 6.66}, "highest_hop": 5, "migration_barrier_eV": {"r²SCAN": 2.11, "PBEsol": 2.02, "RPBE": 1.87}}}, {"defect": "Ti as an interstitial, or on a site beside an interstitial Ir atom", "searched": {"PET-MAD": {"starts": 145, "forms": 44, "paths": 2630}, "r²SCAN": {"forms": 25, "paths": 12, "further_tops_looked_at": 22}}, "forms": [{"form": "A", "Ti": {"height_A": 4.39, "neighbours_A": {"Ir": [2.66, 2.69, 2.69, 2.7, 2.7, 2.7, 2.71, 2.73, 2.73, 2.76, 2.76, 2.81]}, "next_atom_beyond_those_A": 3.31, "Voronoi_volume_A3": 14.2, "from_the_nearest_Ir_site_A": 0.01, "Bader_charge_e": 1.62}, "Ir_atom_farthest_off_a_site": {"height_A": 0.26, "neighbours_A": {"Ir": [2.35, 2.43, 2.43, 2.46, 2.47, 2.58, 2.62, 2.63]}, "next_atom_beyond_those_A": 3.31, "Voronoi_volume_A3": 13.1, "from_the_nearest_Ir_site_A": 1.92}, "Ti_to_that_A": 5.66, "host_atoms_well_off_their_sites": 1, "over_the_lowest_form_eV": {"r²SCAN": 0.0}}, {"form": "B", "Ti": {"height_A": 0.61, "neighbours_A": {"Ir": [2.32, 2.32, 2.35, 2.47, 2.47, 2.51, 2.51, 2.76, 2.86]}, "next_atom_beyond_those_A": 3.44, "Voronoi_volume_A3": 12.2, "from_the_nearest_Ir_site_A": 2.0, "Bader_charge_e": 1.45}, "over_the_lowest_form_eV": {"r²SCAN": 0.03}}, {"form": "C", "Ti": {"height_A": 0.61, "neighbours_A": {"Ir": [2.3, 2.33, 2.35, 2.46, 2.48, 2.49, 2.52, 2.76, 2.85]}, "next_atom_beyond_those_A": 3.4, "Voronoi_volume_A3": 12.2, "from_the_nearest_Ir_site_A": 1.97, "Bader_charge_e": 1.45}, "over_the_lowest_form_eV": {"r²SCAN": 0.03}}, {"form": "D", "Ti": {"height_A": 4.48, "neighbours_A": {"Ir": [2.6, 2.6, 2.68, 2.68, 2.69, 2.69, 2.7, 2.7, 2.74, 2.75, 2.75, 2.75]}, "next_atom_beyond_those_A": 3.79, "Voronoi_volume_A3": 13.8, "from_the_nearest_Ir_site_A": 0.09, "Bader_charge_e": 1.62}, "Ir_atom_farthest_off_a_site": {"height_A": 0.28, "neighbours_A": {"Ir": [2.34, 2.43, 2.43, 2.46, 2.46, 2.58, 2.63, 2.63]}, "next_atom_beyond_those_A": 3.32, "Voronoi_volume_A3": 13.1, "from_the_nearest_Ir_site_A": 1.93}, "Ti_to_that_A": 4.2, "host_atoms_well_off_their_sites": 1, "over_the_lowest_form_eV": {"r²SCAN": 0.03}}, {"form": "E", "Ti": {"height_A": 0.66, "neighbours_A": {"Ir": [2.37, 2.38, 2.49, 2.56, 2.59, 2.67, 2.81, 2.97]}, "next_atom_beyond_those_A": 3.01, "Voronoi_volume_A3": 14.6, "from_the_nearest_Ir_site_A": 0.63, "Bader_charge_e": 1.57}, "Ir_atom_farthest_off_a_site": {"height_A": 0.28, "neighbours_A": {"Ir": [2.36, 2.38, 2.48, 2.55, 2.55, 2.62, 2.79, 3.01], "Ti": [2.37]}, "next_atom_beyond_those_A": 3.37, "Voronoi_volume_A3": 13.2, "from_the_nearest_Ir_site_A": 1.78}, "Ti_to_that_A": 2.37, "host_atoms_well_off_their_sites": 1, "over_the_lowest_form_eV": {"r²SCAN": 0.17}}, {"form": "F", "Ti": {"height_A": 0.21, "neighbours_A": {"Ir": [2.4, 2.46, 2.52, 2.55, 2.66, 2.7, 2.79, 2.81, 2.83, 2.96, 3.12]}, "next_atom_beyond_those_A": 3.58, "Voronoi_volume_A3": 14.3, "from_the_nearest_Ir_site_A": 0.68, "Bader_charge_e": 1.6}, "Ir_atom_farthest_off_a_site": {"height_A": 0.94, "neighbours_A": {"Ir": [2.38, 2.42, 2.5, 2.53, 2.55, 2.66, 2.67, 2.73, 2.86]}, "next_atom_beyond_those_A": 3.21, "Voronoi_volume_A3": 13.7, "from_the_nearest_Ir_site_A": 1.43}, "Ti_to_that_A": 4.33, "host_atoms_well_off_their_sites": 3, "over_the_lowest_form_eV": {"r²SCAN": 0.92}}], "lowest_form_over_the_lowest_state_of_Ti_here_eV": {"r²SCAN": 3.94, "PBEsol": 4.01, "RPBE": 3.6}, "main_hops": [{"hop": 1, "between_forms": ["C", "C"], "atoms_that_move_A": [["Ti", 2.62]], "Ti_at_the_top": {"height_A": 0.22, "neighbours_A": {"Ir": [2.25, 2.27, 2.45, 2.45, 2.46]}, "next_atom_beyond_those_A": 3.01, "Voronoi_volume_A3": 14.2, "Bader_charge_e": 1.51}, "top_over_its_two_ends_eV": {"r²SCAN": [0.99, 0.99]}, "top_over_the_lowest_form_eV": {"r²SCAN": 1.02}}, {"hop": 2, "between_forms": ["F", "one that isn't listed"], "atoms_that_move_A": [["Ir", 1.44], ["Ir", 1.39], ["Ir", 1.11]], "Ir_at_the_top": {"height_A": 2.27, "neighbours_A": {"Ir": [2.37, 2.43, 2.47, 2.48, 2.58, 2.71]}, "next_atom_beyond_those_A": 3.1, "Voronoi_volume_A3": 15.1, "Bader_charge_e": 0.01}, "top_over_the_lowest_form_eV": {"r²SCAN": 1.19}}, {"hop": 3, "between_forms": ["F", "E"], "atoms_that_move_A": [["Ir", 1.94], ["Ir", 1.81], ["Ir", 1.38], ["Ti", 1.28], ["Ir", 1.08]], "Ti_at_the_top": {"height_A": 0.53, "neighbours_A": {"Ir": [2.55, 2.59, 2.67, 2.68, 2.7, 2.71, 2.71, 2.76, 2.86, 2.86]}, "next_atom_beyond_those_A": 3.45, "Voronoi_volume_A3": 15.6, "Bader_charge_e": 1.62}, "top_over_its_two_ends_eV": {"r²SCAN": [0.32, 1.08]}, "top_over_the_lowest_form_eV": {"r²SCAN": 1.24}}], "lowest_route_along_[1-10]": {"hops_in_a_repeat": 2, "repeat_A": {"[1-10]": 2.72, "[11-1]": 0.0}, "highest_hop": 1, "migration_barrier_eV": {"r²SCAN": 1.02, "PBEsol": 1.0, "RPBE": 0.96}}, "lowest_route_along_[11-1]": {"hops_in_a_repeat": 10, "repeat_A": {"[1-10]": 5.44, "[11-1]": 6.66}, "highest_hop": 3, "migration_barrier_eV": {"r²SCAN": 1.24, "PBEsol": 1.28, "RPBE": 1.1}}}], "result": {"in the perfect crystal": {"carried_in_r²SCAN_by": "Ti in place of Ir, with one Ir vacancy", "activation_energy_eV": {"r²SCAN": 4.43, "PBEsol": 4.8, "RPBE": 4.15}}, "along [1-10]": {"carried_in_r²SCAN_by": "Ti in place of Ir, with one Ir vacancy", "activation_energy_eV": {"r²SCAN": 3.45, "PBEsol": 3.67, "RPBE": 3.14}}, "along [11-1]": {"carried_in_r²SCAN_by": "Ti in place of Ir, with one Ir vacancy", "activation_energy_eV": {"r²SCAN": 3.57, "PBEsol": 3.73, "RPBE": 3.25}}, "segregation_energy_eV_negative_if_bound": {"r²SCAN": -0.08, "PBEsol": -0.07, "RPBE": -0.07}, "easiest_top_over_the_lowest_state_in_the_perfect_crystal_eV": {"r²SCAN": 3.37, "PBEsol": 3.61, "RPBE": 3.06}, "easiest_direction_less_the_perfect_crystal_eV": {"r²SCAN": -0.98, "PBEsol": -1.12, "RPBE": -1.02}, "agreement": "The methods agree on the sign. In r²SCAN, PBEsol and RPBE the activation energy is lower along the boundary. They span 0.14 eV, or 13% of the largest.", "with_the_segregation_energy_counted": {"about": "That difference plus the segregation energy is the change in the activation energy of the flux of Ti, while it's dilute and in equilibrium with the perfect crystal. A strongly bound one soon fills its sites, and then gains less.", "easiest_direction_less_the_perfect_crystal_eV": {"r²SCAN": -1.06, "PBEsol": -1.19, "RPBE": -1.09}, "agreement": "The methods agree on the sign. In r²SCAN, PBEsol and RPBE that flux has a lower activation energy along the boundary. They span 0.13 eV, or 11% of the largest."}, "log10_rates": {"about": "The common logarithm of (kT/h) exp(−E/kT), per second, with that activation energy as E. The prefactor is assumed, and entropies and correlation are left out, so it may be off by a few powers of ten.", "at_100_C": {"easiest direction": {"r²SCAN": -33.7, "PBEsol": -36.7, "RPBE": -29.5, "spread": 7.2}, "perfect crystal": {"r²SCAN": -46.9, "PBEsol": -51.9, "RPBE": -43.2, "spread": 8.7}}, "at_400_C": {"easiest direction": {"r²SCAN": -12.7, "PBEsol": -14.3, "RPBE": -10.4, "spread": 3.9}, "perfect crystal": {"r²SCAN": -20.0, "PBEsol": -22.8, "RPBE": -17.9, "spread": 4.9}}}}, "structures": {"of": "Ti in place of Ir, with one Ir vacancy, at the boundary, relaxed in r²SCAN", "cell_A": [[5.4376, 6.6597, 0.0], [-5.4376, 6.6597, 0.0], [0.0, 0.0, 25.5687]], "boundary_at_z_A": 12.78, "symbols": "Ir Ir Ir Ir Ir Ir Ir Ir Ir Ir Ir Ir Ir Ir Ir Ir Ir Ir Ir Ir Ir Ir Ir Ir Ir Ir Ir Ir Ir Ir Ir Ir Ir Ir Ir Ir Ir Ir Ir Ir Ir Ir Ir Ir Ir Ir Ir Ir Ir Ir Ir Ir Ir Ir Ir Ir Ir Ir Ir Ir Ir Ir Ir Ir Ir Ir Ir Ir Ir Ir Ir Ir Ir Ir Ir Ir Ir Ir Ir Ir Ir Ir Ir Ir Ir Ir Ir Ir Ir Ir Ir Ir Ir Ir Ir Ir Ir Ir Ir Ir Ir Ir Ir Ir Ir Ir Ir Ir Ir Ir Ir Ir Ir Ir Ir Ir Ir Ir Ir Ir Ir Ir Ir Ir Ir Ir Ti", "lowest_form_A": [[-0.68, 8.27, 0.54], [-2.04, 12.76, 1.37], [-2.04, 9.43, 24.2], [-0.68, 11.6, 25.03], [2.04, 1.61, 0.54], [0.68, 6.1, 1.37], [0.68, 2.77, 24.2], [2.04, 4.94, 25.03], [2.04, 8.27, 0.54], [0.68, 12.76, 1.37], [0.68, 9.43, 24.2], [2.04, 11.6, 25.03], [4.76, 8.27, 0.54], [3.4, 12.76, 1.37], [3.4, 9.43, 24.2], [4.76, 11.6, 25.03], [-0.68, 10.52, 2.03], [-2.04, 8.32, 2.85], [-0.68, 12.75, 3.7], [-2.04, 10.55, 4.41], [-0.68, 8.33, 5.23], [-2.04, 12.76, 6.05], [-0.68, 10.54, 6.77], [-2.04, 8.33, 7.58], [-0.69, 12.76, 8.39], [-0.69, 8.32, 9.93], [-2.04, 12.78, 10.76], [-0.7, 10.52, 11.41], [-2.04, 8.36, 12.22], [-2.04, 11.72, 13.3], [-0.68, 7.22, 14.14], [-2.04, 9.46, 14.77], [-0.68, 11.66, 15.6], [-2.04, 7.22, 16.47], [-0.68, 9.44, 17.17], [-2.04, 11.66, 17.99], [-0.68, 7.21, 18.81], [-2.04, 9.44, 19.52], [-0.68, 11.66, 20.34], [-2.04, 7.21, 21.16], [-0.68, 9.42, 21.86], [-2.04, 11.65, 22.72], [-0.68, 7.19, 23.55], [2.04, 3.86, 2.03], [0.68, 1.66, 2.84], [2.04, 6.09, 3.7], [0.66, 3.87, 4.39], [2.04, 1.67, 5.23], [0.68, 6.11, 6.05], [2.04, 3.88, 6.77], [0.68, 1.7, 7.57], [2.04, 6.1, 8.39], [0.65, 3.89, 9.09], [2.04, 1.66, 9.93], [0.69, 6.1, 10.74], [2.05, 3.86, 11.41], [0.67, 1.71, 12.22], [0.66, 5.06, 13.3], [2.03, 0.56, 14.14], [0.68, 2.8, 14.78], [2.03, 4.99, 15.6], [0.68, 0.57, 16.47], [2.04, 2.78, 17.17], [0.68, 5.0, 17.98], [2.04, 0.55, 18.81], [0.68, 2.78, 19.52], [2.04, 5.0, 20.34], [0.68, 0.55, 21.16], [2.04, 2.76, 21.86], [0.68, 4.99, 22.72], [2.04, 0.53, 23.55], [2.04, 10.52, 2.02], [0.68, 8.32, 2.84], [2.04, 12.75, 3.7], [0.69, 10.53, 4.39], [2.04, 8.33, 5.23], [0.68, 12.77, 6.05], [2.04, 10.53, 6.79], [0.67, 8.36, 7.57], [2.05, 12.74, 8.4], [0.71, 10.55, 9.09], [2.05, 8.33, 9.93], [0.67, 12.76, 10.74], [2.06, 10.56, 11.36], [0.68, 8.37, 12.22], [0.69, 11.72, 13.29], [2.04, 7.22, 14.14], [0.68, 9.46, 14.78], [2.04, 11.66, 15.6], [0.68, 7.23, 16.47], [2.04, 9.44, 17.17], [0.68, 11.66, 17.98], [2.04, 7.21, 18.81], [0.68, 9.44, 19.52], [2.04, 11.66, 20.34], [0.68, 7.21, 21.16], [2.04, 9.42, 21.86], [0.68, 11.65, 22.72], [2.04, 7.19, 23.55], [4.76, 10.52, 2.02], [3.4, 8.32, 2.85], [4.76, 12.75, 3.7], [3.4, 10.54, 4.42], [4.75, 8.33, 5.22], [3.4, 12.73, 6.05], [4.75, 10.53, 6.79], [3.4, 8.35, 7.59], [4.74, 12.74, 8.4], [4.74, 8.33, 9.93], [3.4, 12.76, 10.73], [4.73, 10.56, 11.36], [3.4, 8.41, 12.22], [3.39, 11.72, 13.29], [4.75, 7.22, 14.14], [3.4, 9.46, 14.78], [4.75, 11.66, 15.6], [3.4, 7.22, 16.46], [4.75, 9.44, 17.17], [3.4, 11.66, 17.99], [4.76, 7.21, 18.81], [3.4, 9.44, 19.52], [4.76, 11.66, 20.34], [3.4, 7.21, 21.16], [4.76, 9.42, 21.86], [3.4, 11.65, 22.72], [4.76, 7.19, 23.55], [-2.04, 10.56, 9.11]], "top_of_the_easiest_route_A": [[-0.68, 8.27, 0.54], [-2.04, 12.76, 1.37], [-2.04, 9.43, 24.2], [-0.68, 11.6, 25.03], [2.04, 1.61, 0.54], [0.68, 6.1, 1.37], [0.68, 2.77, 24.2], [2.04, 4.94, 25.03], [2.04, 8.27, 0.54], [0.68, 12.76, 1.37], [0.68, 9.43, 24.2], [2.04, 11.6, 25.03], [4.76, 8.27, 0.54], [3.4, 12.76, 1.37], [3.4, 9.43, 24.2], [4.76, 11.6, 25.03], [-0.68, 10.52, 2.01], [-2.04, 8.32, 2.84], [-0.68, 12.76, 3.7], [-2.03, 10.54, 4.4], [-0.68, 8.33, 5.22], [-2.04, 12.78, 6.05], [-0.68, 10.54, 6.76], [-2.03, 8.32, 7.57], [-0.69, 12.78, 8.42], [-2.03, 10.57, 9.11], [-0.67, 8.33, 9.94], [-0.68, 10.54, 11.41], [-2.03, 8.33, 12.22], [-2.02, 11.71, 13.36], [-0.69, 7.2, 14.14], [-2.9, 9.53, 14.47], [-0.68, 11.64, 15.66], [-2.06, 7.24, 16.44], [-0.7, 9.44, 17.18], [-2.04, 11.64, 18.0], [-0.7, 7.2, 18.81], [-2.05, 9.43, 19.53], [-0.68, 11.65, 20.36], [-2.04, 7.2, 21.17], [-0.69, 9.42, 21.86], [-2.04, 11.65, 22.73], [-0.68, 7.19, 23.56], [2.04, 3.86, 2.01], [0.68, 1.66, 2.84], [2.04, 6.1, 3.7], [0.68, 3.88, 4.4], [2.04, 1.67, 5.22], [0.67, 6.11, 6.02], [2.05, 3.88, 6.76], [0.68, 1.67, 7.58], [2.06, 6.12, 8.42], [0.71, 3.92, 9.1], [2.04, 1.66, 9.93], [0.7, 6.11, 10.76], [2.05, 3.88, 11.43], [0.69, 1.7, 12.28], [0.72, 5.0, 13.39], [2.02, 0.44, 14.13], [3.38, 9.43, 14.86], [2.03, 5.05, 15.7], [0.67, 0.56, 16.46], [2.02, 2.76, 17.1], [0.67, 4.98, 18.0], [2.03, 0.55, 18.81], [0.67, 2.77, 19.52], [2.03, 4.99, 20.35], [0.68, 0.55, 21.16], [2.03, 2.76, 21.88], [0.68, 4.99, 22.73], [2.04, 0.53, 23.56], [2.04, 10.52, 2.01], [0.69, 8.32, 2.84], [2.04, 12.76, 3.7], [0.68, 10.54, 4.4], [2.04, 8.33, 5.23], [0.7, 12.78, 6.02], [2.04, 10.54, 6.76], [0.69, 8.33, 7.58], [2.04, 12.78, 8.38], [0.66, 10.59, 9.1], [2.05, 8.33, 9.96], [0.67, 12.78, 10.77], [2.04, 10.56, 11.41], [0.69, 8.38, 12.26], [0.65, 11.65, 13.35], [2.04, 7.21, 14.14], [0.66, 9.42, 14.82], [2.03, 11.61, 15.64], [0.64, 7.24, 16.47], [2.03, 9.43, 17.2], [0.68, 11.65, 18.0], [2.03, 7.2, 18.82], [0.67, 9.45, 19.53], [2.03, 11.66, 20.36], [0.67, 7.2, 21.17], [2.03, 9.42, 21.85], [0.68, 11.65, 22.73], [2.04, 7.19, 23.56], [4.76, 10.52, 2.02], [3.4, 8.32, 2.84], [4.76, 12.76, 3.7], [3.4, 10.54, 4.4], [4.76, 8.33, 5.23], [3.4, 12.78, 6.04], [4.77, 10.54, 6.76], [3.41, 8.32, 7.59], [4.77, 12.78, 8.38], [3.4, 10.56, 9.1], [4.76, 8.33, 9.97], [3.41, 12.77, 10.77], [4.78, 10.56, 11.42], [3.42, 8.46, 12.29], [3.41, 11.66, 13.35], [4.76, 7.21, 14.14], [4.76, 11.62, 15.63], [3.4, 7.23, 16.47], [4.77, 9.43, 17.16], [3.39, 11.66, 17.99], [4.76, 7.2, 18.81], [3.4, 9.44, 19.53], [4.75, 11.65, 20.35], [3.4, 7.2, 21.17], [4.76, 9.42, 21.87], [3.4, 11.65, 22.73], [4.76, 7.19, 23.55], [-2.05, 12.86, 10.89]]}, "notes_on_the_results": {"doubts": ["For Ti as an interstitial, or on a site beside an interstitial Ir atom, at the boundary: its highest hop along [11-1] moves 5 atoms at once, by 7.5 Å in all, in a cell only 8.6 Å wide, so its barrier may depend on that width."]}, "run_times": ["search for forms and paths on the learned potential PET-MAD, 33 runs (107 to 129 atoms): 2 to 2,551 s each on 8 vCPUs (AMD EPYC, AMD EPYC 9755, Intel Xeon).", "search for forms and paths on the learned potential PET-MAD, 3 runs (127 to 129 atoms): 37 to 6,121 s each on 16 vCPUs (AMD EPYC, AMD EPYC 9755).", "force constants on the learned potential PET-MAD, from which DFT's optimiser starts, 32 runs (127 to 129 atoms): 38 to 189 s each on 8 vCPUs (AMD EPYC, AMD EPYC 9755, Intel Xeon).", "r²SCAN relaxations of forms, paths and saddles in the DFT code, 35 runs (127 to 129 atoms): 15 to 272 s each on one H100.", "r²SCAN single point, with a search for lower electronic states, in the DFT code, 33 runs (107 to 129 atoms): 44 to 72 s each on one H100.", "PBEsol stresses of the perfect crystal, for its lattice, in the DFT code (1 atoms): 5 s on 16 vCPUs (AMD EPYC).", "PBEsol single point, with a search for lower electronic states, in the DFT code, 11 runs (127 to 129 atoms): 20 to 42 s each on one H100.", "RPBE stresses of the perfect crystal, for its lattice, in the DFT code (1 atoms): 5 s on 16 vCPUs (AMD EPYC).", "RPBE single point, with a search for lower electronic states, in the DFT code, 11 runs (127 to 129 atoms): 21 to 28 s each on one H100.", "r²SCAN relaxations of forms, paths and saddles in the DFT code (127 atoms): 2,098 s on 16 vCPUs (AMD EPYC 9755).", "r²SCAN single point, with a search for lower electronic states, in the DFT code, 2 runs (108 to 128 atoms): 49 to 52 s each on one H200.", "PBEsol single point, with a search for lower electronic states, in the DFT code (128 atoms): 22 s on one H200.", "RPBE single point, with a search for lower electronic states, in the DFT code (128 atoms): 20 s on one H200.", "r²SCAN relaxations of forms, paths and saddles in the DFT code, 10 runs (107 to 108 atoms): 241 to 1,097 s each on 8 vCPUs (AMD EPYC, AMD EPYC 9755).", "PBEsol single point, with a search for lower electronic states, in the DFT code, 5 runs (107 to 108 atoms): 218 to 411 s each on 8 vCPUs (AMD EPYC, AMD EPYC 9755, Intel Xeon).", "RPBE single point, with a search for lower electronic states, in the DFT code, 5 runs (107 to 108 atoms): 221 to 551 s each on 8 vCPUs (AMD EPYC, AMD EPYC 9755, Intel Xeon)."]}